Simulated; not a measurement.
{"conductor": "TiSi2 (C54)", "space_group": "Fddd", "boundary": "(120) twin boundary", "disorientation_deg": 81, "series": ["The resistance of grain boundaries in TiSi2 (C54): twins by 180° about the boundary's normal", "The resistance of the (120) twin boundary in C54 conductors"], "method": "Landauer transmission at zero bias between two semi-infinite perfect crystals, from plane-wave PAW DFT in our DFT code, in r²SCAN, PBEsol and LAK (the meta-GGA of Lebeda, Aschebrock and Kümmel), all on one structure. The junction's potential comes from a slab of 378 atoms, with about 15 Å or more of each crystal, k-points that span 38 Å or more, a Gaussian smearing of 0.1 eV and no search for lower electronic states. In r²SCAN and PBEsol the program then solved that slab again with Fermi–Dirac occupations at 300 K, on k-points that it chose for an error of 1% in the resistance (30 inequivalent ones in r²SCAN, where the table of runs counts the first run's). Each crystal's potential comes from a bulk run of its own. The plane waves fade out smoothly around 360 eV in r²SCAN, 330 eV in PBEsol and 570 eV in LAK. The conductance per area, G, is averaged over the electrons' energies at 300 K, with the atoms at rest, and is summed over 324 inequivalent k-points in r²SCAN, which the program refined. With G₁ and G₂ the perfect crystals' ballistic conductances, the specific resistance is 1/G − (1/G₁ + 1/G₂)/2, a formula that takes the arriving electrons' directions to be randomised. 1 fΩ m² is 10⁻¹⁵ Ω m². In LAK we left out the program's second self-consistent run, at 300 K and on refined k-points.", "structure_found_by": "The clean boundary is flat, ordered and at 0 K. 5,561 trials on interatomic potentials, ranked by the learned potential PET-MAD, proposed its forms, at the crystal's own composition. r²SCAN relaxed the best in a periodic bicrystal, whose boundaries are about 13 Å apart, and this is the lowest that ended soundly, or the simplest that ties with it. It was then set between two perfect crystals at r²SCAN's lattice, which were held at the offset of that bicrystal's grains, and r²SCAN relaxed the 19 Å between them again, in a slab with about 7 Å or more of each.", "tests": "On 15 ordered grain boundaries in 11 conductors, 25 Å of each crystal in the slab changed the resistance by at most 0.5%. Relaxing a region about 10 Å thicker around each of those boundaries changed its resistance by at most 2%. As a second code, SIESTA with TBtrans repeated 200 of our smaller ordered boundaries in PBEsol, on the same structures and by the same formula. Of those, 95 had a guest, and 183 were drawn at random. It gave no result on 2 more. Our DFT code's whole resistance differed from SIESTA's by a median 1.3%, and by at most 20%.", "lab_check": "We found no usable measurement of the resistance of a boundary or fault in such a compound. On elemental metals' clean boundaries this method missed its lab check, as in earlier studies, since real polycrystals resisted up to several times as much.", "doubts": ["Some of these results are doubtful; see the notes after them."], "results": {"r²SCAN": {"specific_resistance_fOhm_m2": 2.01, "conductance_per_fOhm_m2": 0.2793, "perfect_crystal's_ballistic_conductance_per_fOhm_m2": 0.635, "percent_of_channels_reflected": 56.0, "program's_estimate_of_the_k_sum's_error_in_the_conductance_percent": 0.6}, "PBEsol": {"specific_resistance_fOhm_m2": 1.98, "conductance_per_fOhm_m2": 0.2807, "perfect_crystal's_ballistic_conductance_per_fOhm_m2": 0.633, "percent_of_channels_reflected": 55.7, "program's_estimate_of_the_k_sum's_error_in_the_conductance_percent": 0.6}, "LAK": {"specific_resistance_fOhm_m2": 1.98, "conductance_per_fOhm_m2": 0.2818, "perfect_crystal's_ballistic_conductance_per_fOhm_m2": 0.639, "percent_of_channels_reflected": 55.9, "program's_estimate_of_the_k_sum's_error_in_the_conductance_percent": 0.6}}, "range_across_methods_as_percent_of_their_mean": 1.1, "resistivity_that_one_such_boundary_across_a_line_every_10_nm_would_add_uOhm_cm": {"r²SCAN": 20.1, "PBEsol": 19.8, "LAK": 19.8}, "copper_calculated_likewise": {"boundary": "Σ5 (210)[001] symmetric tilt boundary", "specific_resistance_fOhm_m2": {"r²SCAN": 0.142, "PBEsol": 0.14, "LAK": 0.146}, "this_boundary's_over_that": {"r²SCAN": 14, "PBEsol": 14, "LAK": 14}}, "the_boundary": {"about": "In r²SCAN, for the clean boundary in the periodic bicrystal. A bond joins unlike atoms within 3.47 Å. An atom is disturbed if its neighbours lie, as a root mean square, over a tenth of the shortest bond from their places in either grain.", "lattice_constants_A": [4.779, 8.228, 8.521], "energy_J_m2": 1.211, "excess_volume_A3_per_A2": 0.19, "repeat's_area_A2": 107.5, "the_boundary's_plane_is": "no mirror or glide plane", "disturbed_atoms_per_nm2": 40.0, "net_bonds_missing_per_nm2": 6.5, "shortest_distances_A": {"bicrystal": {"Si–Si": 2.32, "Si–Ti": 2.41, "Ti–Ti": 2.95}, "bulk": {"Si–Si": 2.52, "Si–Ti": 2.55, "Ti–Ti": 3.19}}}, "its_electrons": {"method": "r²SCAN", "percent_reflected_at_0.15_eV_below_the_Fermi_level_at_it_and_0.15_eV_above": [56, 56, 54], "least_and_most_Bader_charge_e": {"between_the_crystals": {"Si": [-0.88, -0.33], "Ti": [1.2, 1.27]}, "in_the_lower_crystal": {"Si": -0.63, "Ti": 1.25}}}, "structure": {"repeat_in_the_plane_A": [[12.7822, -6.3058, 0.0], [4.2607, 6.3058, 0.0]], "lower_crystal": {"fills_the_heights_below_A": 3.059, "vectors_A": [[-4.2607, 6.3058, 0.0], [-4.2607, -6.3058, 0.0], [0.0, -4.4949, 1.5589]], "atoms_A": [["Ti", 17.248, -1.757, 10.737], ["Ti", 15.118, -1.32, 8.398], ["Si", 12.987, -0.011, 5.047], ["Si", 12.987, -1.756, 7.073], ["Si", 15.118, 0.492, 6.294], ["Si", 15.118, -3.132, 10.503]]}, "atoms_between_A": [["Si", 6.594, -3.129, 3.174], ["Si", 2.333, 3.18, 3.175], ["Si", 8.727, -1.824, 3.489], ["Si", 4.464, 4.487, 3.482], ["Ti", 6.6, -0.448, 3.714], ["Ti", 15.121, -0.444, 3.722], ["Si", 8.728, 0.926, 3.951], ["Si", 12.99, -5.368, 3.942], ["Si", 6.596, 2.23, 4.269], ["Si", 10.856, -4.073, 4.276], ["Ti", 8.726, 3.603, 4.5], ["Ti", 12.987, -2.693, 4.501], ["Si", 10.857, -1.323, 4.734], ["Si", 6.598, 4.982, 4.726], ["Si", 12.984, -0.013, 5.047], ["Si", 4.465, -0.016, 5.035], ["Ti", 10.857, 1.365, 5.277], ["Ti", 2.337, 1.37, 5.275], ["Si", 8.729, -3.57, 5.519], ["Si", 4.469, 2.745, 5.503], ["Si", 6.597, -2.265, 5.822], ["Si", 15.122, -2.246, 5.815], ["Ti", 8.726, -0.893, 6.063], ["Ti", 4.465, 5.433, 6.042], ["Si", 6.599, 0.484, 6.287], ["Si", 15.114, 0.492, 6.297], ["Si", 12.99, -4.491, 6.587], ["Si", 8.727, 1.797, 6.595], ["Ti", 6.6, 3.177, 6.834], ["Ti", 10.861, -3.13, 6.853], ["Si", 4.474, -1.761, 7.069], ["Si", 13.006, -1.759, 7.079], ["Si", 2.347, -0.453, 7.344], ["Si", 10.869, -0.455, 7.361], ["Ti", 4.468, 0.939, 7.601], ["Ti", 12.996, 0.92, 7.642], ["Si", 10.865, 2.306, 7.828], ["Si", 2.334, 2.335, 7.824], ["Si", 4.468, 3.614, 8.152], ["Si", 8.737, -2.709, 8.186], ["Ti", 6.599, -1.348, 8.408], ["Ti", 15.119, -1.329, 8.46], ["Si", 0.196, 0.056, 8.569], ["Si", 8.742, -0.001, 8.625], ["Si", 6.63, 1.314, 8.943], ["Si", 10.864, -4.934, 8.977], ["Ti", 8.758, 2.675, 9.203], ["Ti", 13.012, -3.57, 9.22], ["Si", 10.87, -2.178, 9.419], ["Si", 6.603, 4.107, 9.446], ["Si", 4.443, -0.858, 9.624], ["Si", 12.989, -0.821, 9.704], ["Ti", 2.318, 0.547, 9.843], ["Ti", 10.867, 0.51, 9.879], ["Si", 4.509, 1.93, 10.017], ["Si", 12.983, 1.82, 10.265], ["Si", 6.621, -3.182, 10.559], ["Si", 2.304, 3.109, 10.692], ["Ti", 4.458, 4.593, 10.696], ["Ti", 8.761, -1.812, 10.764], ["Si", 6.694, -0.441, 10.945], ["Si", 12.841, -5.399, 11.102], ["Si", 15.086, -0.414, 11.19], ["Si", 8.78, 0.773, 11.281], ["Si", 8.727, 3.741, 11.501], ["Ti", 6.64, 2.244, 11.524], ["Ti", 10.818, -3.946, 11.587], ["Si", 12.902, -2.407, 11.613], ["Si", 10.768, -1.01, 12.05], ["Si", 1.944, -0.194, 12.21], ["Ti", 3.802, 1.698, 12.466], ["Ti", 13.029, 0.065, 12.587], ["Si", 8.555, -3.639, 12.745], ["Si", 5.12, 3.846, 12.89], ["Si", 5.905, 0.362, 12.994], ["Ti", 14.902, -2.298, 13.189], ["Ti", 6.339, -2.204, 13.204], ["Si", 3.998, -0.954, 13.209], ["Si", 8.491, 2.599, 13.571], ["Si", 12.565, -3.636, 13.57], ["Si", 10.677, 1.322, 13.601], ["Ti", 16.826, -0.043, 13.815], ["Ti", 8.339, 0.027, 13.926], ["Si", 1.845, 1.485, 13.99], ["Si", 10.477, -1.342, 14.363], ["Si", 6.175, 4.974, 14.652], ["Ti", 6.203, 2.288, 14.758], ["Si", 8.356, -2.474, 14.761], ["Ti", 10.402, -4.03, 14.785], ["Si", 3.905, 3.508, 14.837], ["Si", 4.078, 0.822, 15.112], ["Si", 14.674, -0.444, 15.121], ["Si", 12.604, 0.824, 15.153], ["Si", 6.242, -0.44, 15.408], ["Ti", 12.575, -1.813, 15.602], ["Ti", 4.093, -1.831, 15.637], ["Si", 10.464, 3.073, 15.751], ["Si", 14.616, -3.213, 15.963], ["Si", 12.512, -4.53, 16.12], ["Si", 8.329, 1.815, 16.14], ["Ti", 10.462, 0.458, 16.362], ["Ti", 1.908, 0.471, 16.446], ["Si", 4.06, 5.38, 16.605], ["Si", 8.353, -0.881, 16.688], ["Si", 10.468, -2.243, 16.947], ["Si", 6.202, 4.069, 17.023], ["Ti", 8.316, -3.612, 17.13], ["Ti", 4.046, 2.683, 17.196], ["Si", 10.421, -4.997, 17.37], ["Si", 6.185, 1.319, 17.399], ["Si", 12.569, 0.0, 17.713], ["Si", 4.057, 0.009, 17.755], ["Ti", 14.707, -1.36, 17.918], ["Ti", 6.197, -1.358, 17.938], ["Si", 12.582, -2.739, 18.187], ["Si", 8.342, 3.551, 18.194], ["Si", 10.467, 2.254, 18.482], ["Si", 1.917, 2.254, 18.539], ["Ti", 12.56, -5.433, 18.7], ["Ti", 8.321, 0.894, 18.725], ["Si", 10.445, -0.485, 18.963], ["Si", 1.915, -0.488, 18.993], ["Si", 4.04, 4.505, 19.284], ["Si", 8.315, -1.797, 19.282], ["Ti", 6.188, 3.13, 19.509], ["Ti", 10.447, -3.172, 19.493], ["Si", 4.06, 1.753, 19.761], ["Si", 12.582, 1.758, 19.735], ["Si", 6.192, 0.445, 20.058], ["Si", 14.706, 0.447, 20.051], ["Ti", 4.059, -0.931, 20.287], ["Ti", 12.576, -0.931, 20.275], ["Si", 14.702, -2.298, 20.532], ["Si", 6.187, -2.304, 20.514], ["Si", 12.572, -3.616, 20.829], ["Si", 8.32, 2.694, 20.838], ["Ti", 1.922, 1.322, 21.074], ["Ti", 10.451, 1.321, 21.059], ["Si", 16.836, -0.054, 21.294], ["Si", 8.321, -0.056, 21.298], ["Si", 6.186, 4.947, 21.612], ["Si", 10.449, -1.365, 21.6], ["Ti", 4.057, 3.569, 21.843], ["Ti", 8.319, -2.74, 21.841], ["Si", 10.447, -4.116, 22.071], ["Si", 6.186, 2.193, 22.077]], "upper_crystal": {"fills_the_heights_above_A": 22.231, "vectors_A": [[4.2607, -6.3058, 0.0], [4.2607, 6.3058, 0.0], [0.0, 4.4949, 1.5589]], "atoms_A": [["Ti", -0.205, 1.757, 23.4], ["Ti", 1.925, 1.32, 21.061], ["Si", 4.055, 0.011, 17.71], ["Si", 4.055, 1.756, 19.736], ["Si", 1.925, -0.492, 18.957], ["Si", 1.925, 3.132, 23.166]]}}, "notes_on_the_results": {"doubts": ["Few or none of the search's random starts led straight to this form, so a lower one may well exist.", "In r²SCAN: the program didn't reach its target for the k-points."]}, "run_times": ["r²SCAN relaxation between two leads, in our DFT code (254 atoms): 18 s on one H200.", "r²SCAN transmission in our DFT code (378 atoms): 418 s on one H200.", "PBEsol transmission in our DFT code (378 atoms): 1,170 s on one H200.", "transmission in our DFT code, with no result as it passed its time limit: 7,204 s on one H200.", "LAK transmission in our DFT code, in which at least one calculation stopped for want of memory (378 atoms): 839 s on 32 vCPUs (AMD EPYC).", "LAK transmission in our DFT code (378 atoms): 531 s on one H200."]}